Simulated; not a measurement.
{"material": "amorphous Si₅₃Ge₃₀Al₁₇ oxide", "family": "silicate glasses and oxynitrides", "design": {"base": "Si", "second": "Ge", "second_percent": 30, "third": "Al", "third_percent": 17, "fourth": null, "fourth_percent": 0, "nitrogen": 0}, "nominal_atomic_percent": {"Al": 5.83, "Ge": 10.29, "O": 65.69, "Si": 18.18}, "method": "One cell of this glass, which learned potentials quenched from the melt and DFT then relaxed. One cell's values scatter about the glass's. Springs kept the hot anions from pairing. So fast a quench leaves more disorder than a real glass has, and the composition may really crystallise or unmix. VASP then calculated the cells in r²SCAN+rVV10 at one k-point, without spin. A cell counts as relaxed if no force is over 0.15 eV/Å. A learned potential proposes how the ions follow a strain or a field, and directions in which it slides are pinned. That can leave one cell's modulus a fifth too high. The moduli are Voigt's averages, an upper bound. Neighbours are counted within 1.32 times the cation's usual distance to its three nearest anions, and their means are over the cations. The mean bond length averages each kind of bond's median. The formation energy is from the elements' crystals and molecules, whose runs had their own cutoff and k-meshes, with no correction. The electrons' responses are plain r²SCAN's. The spectrum is of independent electrons on a finer mesh, with the empty bands raised by HSE06's shift. Tauc's line is fitted where α is 30,000 to 200,000 per cm, and no gap is given where it ends well below the cells' lowest transitions. The index is at 633 nm, from ε∞ in a finite field, with that spectrum's dispersion.", "check_against_measurements": {"summary": "Against measurements on dense films and bulk glasses of oxides and oxynitrides, this method's mean error, and its root-mean-square error in a change, were: density 1% low and 5% (45 cases); Young's modulus 18% low and 21% (29 cases); index 1% high and 3% (34 cases); dielectric constant κ 3% low and 37% (76 cases); Tauc gap 13% low and 23% (31 cases, and 1 with no value). Over amorphous materials of all sorts, they were 1% high and 2% for 50 bond lengths, and 1% high and 13% for 53 coordination numbers. No formation energy or thermal conductivity was compared.", "properties": {"density": {"bar": "met", "least_change_taken_as_resolved": "12%"}, "Young's modulus": {"bar": "missed, with an error in a change of 21% (23% among films), against a bar of 11% and 64% for predicting no change", "least_change_taken_as_resolved": "26%"}, "refractive index": {"bar": "missed, with an error in a change of 4.1% among films, against a bar of 3.5% and 19% for predicting no change", "least_change_taken_as_resolved": "7%"}, "dielectric constant κ": {"bar": "missed, with an error in a change of 37% (45% among films), against a bar of 15% and 90% for predicting no change", "least_change_taken_as_resolved": "57%"}, "Tauc gap": {"bar": "missed, with an error in a change of 23%, against a bar of 9% and 39% for predicting no change", "least_change_taken_as_resolved": "26%"}, "mean bond length": {"bar": "missed, with an error in a change of 2.7% among films, against a bar of 2% and 22% for predicting no change", "least_change_taken_as_resolved": "4%"}, "mean coordination number": {"bar": "missed, with an error in a change of 13% (15% among films), against a bar of 10% and 69% for predicting no change", "least_change_taken_as_resolved": "17%"}}}, "atoms_in_the_cell": {"Al": 6, "Ge": 11, "O": 67, "Si": 18}, "density_g_per_cm3": 2.888, "youngs_modulus_gpa": 64.059, "mean_coordination": 4.086, "mean_bond_length_angstrom": 1.685, "formation_energy_ev_per_atom": -2.552, "static_dielectric_constant": 5.239, "refractive_index": 1.562, "tauc_gap_ev": 5.178, "bulk_modulus_gpa": 37.295, "shear_modulus_gpa": 26.389, "electronic_dielectric_constant": 2.402, "hse06_gap_between_levels_at_gamma_ev": 4.388, "failures": [], "structure_from_the_learned_potential": {"cubic_cell_side_angstrom": 11.588, "positions_angstrom": {"Al": [[5.119, 7.921, 5.794], [7.497, 11.401, 1.286], [1.113, 7.77, 5.343], [10.378, 6.566, 3.508], [7.541, 6.886, 2.091], [2.17, 9.381, 11.051]], "Ge": [[6.42, 4.351, 1.867], [11.104, 6.414, 9.952], [5.103, 9.105, 0.754], [5.18, 11.073, 4.851], [5.546, 5.322, 4.239], [5.441, 1.951, 8.434], [4.696, 3.751, 10.79], [7.66, 11.582, 8.699], [3.527, 11.242, 9.117], [5.662, 6.693, 10.446], [0.016, 1.94, 10.195]], "O": [[2.455, 1.625, 3.258], [4.244, 8.523, 2.213], [10.222, 9.455, 2.623], [2.487, 0.5, 8.001], [11.01, 0.834, 6.715], [1.115, 1.66, 11.54], [7.874, 1.541, 0.944], [1.33, 3.744, 4.207], [0.89, 2.939, 9.006], [1.593, 5.956, 5.41], [8.142, 0.898, 10.078], [10.177, 2.358, 11.092], [2.801, 10.604, 3.003], [2.563, 4.68, 7.436], [7.531, 11.162, 3.002], [5.878, 5.986, 2.491], [6.728, 10.157, 9.097], [7.762, 5.261, 0.991], [11.534, 6.88, 2.25], [11.405, 10.062, 7.748], [3.775, 7.005, 6.441], [6.122, 6.723, 5.016], [10.3, 8.304, 0.36], [3.958, 11.528, 5.978], [5.459, 7.728, 9.112], [2.077, 1.844, 5.822], [9.156, 0.632, 4.829], [5.95, 7.57, 0.341], [3.873, 9.146, 11.131], [2.576, 11.384, 10.614], [0.58, 6.638, 11.292], [7.151, 5.861, 10.083], [1.275, 8.875, 0.842], [11.008, 7.97, 4.657], [8.909, 10.623, 0.598], [11.259, 10.587, 4.797], [4.858, 0.72, 9.545], [1.546, 9.094, 9.482], [5.994, 8.894, 6.876], [4.877, 0.466, 3.427], [10.84, 7.83, 8.986], [8.816, 9.631, 4.813], [5.973, 10.574, 0.818], [1.128, 8.045, 7.023], [11.165, 0.496, 9.359], [0.412, 5.448, 8.826], [11.568, 1.535, 4.247], [8.705, 6.483, 3.247], [3.353, 2.635, 10.794], [6.769, 11.196, 5.461], [9.704, 5.531, 10.576], [9.086, 11.098, 7.885], [5.629, 3.407, 9.359], [7.975, 3.473, 10.754], [4.392, 5.474, 10.696], [3.508, 0.843, 1.141], [7.941, 8.454, 1.583], [6.85, 1.235, 7.728], [10.76, 5.255, 4.55], [5.425, 3.453, 0.796], [2.271, 8.293, 4.158], [4.138, 9.824, 8.408], [4.05, 4.804, 5.055], [4.616, 9.344, 4.6], [0.222, 4.001, 6.63], [4.299, 2.275, 7.158], [6.298, 3.813, 3.561]], "Si": [[3.369, 9.14, 3.408], [5.638, 9.169, 8.399], [1.451, 2.158, 4.371], [8.23, 5.035, 10.931], [3.419, 0.481, 2.704], [0.471, 4.692, 5.186], [10.669, 11.446, 7.966], [10.731, 0.507, 5.158], [2.679, 1.29, 11.432], [1.04, 4.235, 8.019], [0.484, 8.72, 8.328], [0.151, 7.699, 0.893], [9.312, 9.239, 1.26], [10.311, 9.403, 4.221], [8.572, 2.003, 11.162], [8.075, 11.057, 4.471], [3.088, 5.598, 6.169], [3.2, 1.165, 6.704]]}}, "structure_relaxed_by_dft": {"cubic_cell_side_angstrom": 11.343, "positions_angstrom": {"Al": [[5.266, 7.564, 5.539], [7.283, 0.13, 1.463], [1.168, 7.628, 5.145], [10.068, 6.525, 3.426], [7.248, 6.684, 1.688], [2.303, 9.356, 10.991]], "Ge": [[6.659, 3.795, 1.556], [11.048, 6.287, 9.616], [5.339, 8.96, 0.773], [4.756, 10.807, 4.927], [5.575, 4.988, 3.825], [5.294, 1.661, 8.191], [4.571, 3.631, 10.368], [7.532, 11.161, 8.844], [3.342, 10.763, 8.982], [5.48, 6.517, 10.073], [0.059, 2.003, 10.137]], "O": [[1.923, 1.149, 3.253], [4.469, 8.117, 2.117], [9.855, 9.255, 2.795], [2.312, 0.461, 7.992], [10.59, 1.018, 6.925], [1.089, 1.773, 0.178], [7.659, 2.092, 1.091], [1.253, 3.63, 4.031], [0.807, 2.931, 8.838], [1.602, 5.819, 5.219], [7.815, 0.729, 10.32], [9.94, 2.467, 10.969], [3.019, 10.217, 2.554], [2.648, 4.363, 7.082], [7.249, 11.277, 3.175], [5.845, 5.508, 2.092], [6.642, 9.678, 9.088], [7.741, 5.052, 0.577], [0.028, 6.884, 2.351], [0.12, 10.041, 7.604], [3.888, 6.69, 6.156], [6.157, 6.393, 4.624], [9.887, 8.185, 0.509], [3.178, 10.928, 5.648], [4.956, 7.587, 8.867], [1.832, 1.822, 5.791], [8.63, 0.781, 5.227], [6.084, 7.37, 0.159], [4.0, 9.049, 10.97], [2.52, 11.181, 10.623], [0.36, 6.356, 11.202], [6.942, 5.762, 9.482], [1.157, 8.721, 0.707], [10.714, 7.887, 4.751], [8.719, 10.651, 0.912], [10.787, 10.564, 4.944], [4.687, 0.565, 9.426], [2.032, 9.221, 9.201], [6.168, 8.409, 6.72], [4.576, 0.63, 3.621], [11.063, 7.884, 8.922], [8.408, 9.528, 4.915], [5.852, 10.608, 0.889], [1.434, 8.034, 6.79], [10.988, 0.45, 9.503], [0.837, 5.491, 8.578], [10.942, 1.74, 4.393], [8.515, 6.361, 2.799], [3.166, 2.611, 10.395], [6.305, 10.972, 5.625], [9.514, 5.442, 9.761], [9.022, 10.624, 8.168], [5.312, 3.293, 8.818], [7.807, 3.361, 10.017], [4.22, 5.346, 10.392], [3.506, 1.188, 1.273], [7.475, 8.474, 1.69], [6.894, 1.083, 7.809], [10.439, 5.203, 4.449], [5.399, 3.211, 0.495], [2.271, 8.073, 3.891], [4.305, 9.848, 7.828], [4.034, 4.539, 4.654], [4.629, 9.043, 4.463], [0.165, 3.986, 6.489], [4.327, 1.66, 6.724], [6.443, 3.474, 3.317]], "Si": [[3.488, 8.798, 3.2], [5.581, 8.881, 8.12], [1.177, 2.052, 4.327], [8.076, 4.937, 10.266], [3.264, 0.471, 2.686], [0.419, 4.616, 5.014], [10.52, 11.224, 8.076], [10.222, 0.702, 5.382], [2.641, 1.373, 11.285], [1.14, 4.13, 7.781], [0.865, 8.719, 8.104], [0.035, 7.572, 0.917], [8.947, 9.163, 1.438], [9.935, 9.303, 4.391], [8.361, 2.124, 10.905], [7.64, 10.97, 4.674], [3.155, 5.322, 5.827], [2.885, 0.907, 6.556]]}}, "run_times": ["melt and quench on the learned potential PET-MAD-S 1.6 (with VASP's single points, to correct its pressure), 6 runs (99 to 102 atoms): 8,138 to 25,279 s each on 4 vCPUs (AMD EPYC).", "r²SCAN+rVV10 relaxation in VASP, 6 runs (99 to 102 atoms): 574 to 2,256 s each on 16 vCPUs (AMD EPYC).", "r²SCAN response to a field in VASP, 4 runs (99 to 102 atoms): 1,251 to 2,452 s each on 16 vCPUs (AMD EPYC, Intel Xeon).", "r²SCAN+rVV10 force constants in VASP, 4 runs (99 to 102 atoms): 910 to 1,318 s each on 16 vCPUs (AMD EPYC, Intel Xeon).", "r²SCAN+rVV10 elastic constants in VASP, 6 runs (99 to 102 atoms): 1,724 to 3,126 s each on 16 vCPUs (AMD EPYC, Intel Xeon).", "HSE06 levels in VASP, 4 runs (99 to 102 atoms): 169 to 245 s each on 16 vCPUs (AMD EPYC, Intel Xeon).", "r²SCAN optical spectrum in VASP, 4 runs (99 to 102 atoms): 414 to 782 s each on 16 vCPUs (AMD EPYC, Intel Xeon).", "r²SCAN response to a field in VASP (again, by damped steps, as the Born charges had missed their sum rule), 3 runs (99 to 102 atoms): 2,158 to 5,133 s each on 16 vCPUs (AMD EPYC)."]}